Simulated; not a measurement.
{"formula": "BiSb3Te6", "space_group": "R-3m", "property": "point defect", "of": {"defect": "interstitial Te"}, "method": {"name": "HSE06 supercell at one k-point, with the atoms held where r²SCAN+rVV10 left them after a search in PBEsol, and corrected for its size", "program": "VASP 6.6.1, with our DFT code for the band gap and the permittivities, and pydefect 0.10.1 for the correction", "known_error": "This sort of defect wasn't checked systematically, but donors' levels deeper than 0.1 eV were 0.3 eV from measured ones on average, and anion vacancies' 0.5 eV."}, "notes": ["Only its likeliest places were calculated, so a lower one may have been missed. Only the nearest neighbours are listed, so longer bonds may be left out.", "The remaining notes are on the crystal's structure and ground state.", "The ground state's band edges weren't searched for again with spin–orbit coupling, so its gap with that may be too wide. The ground state's two gaps alone don't show whether spin–orbit coupling has inverted the bands.", "Without spin–orbit coupling, the gap in r²SCAN+rVV10 of a compound of Pb, Bi or Po can be far wider than the real one, as it is in PbTe and Bi₂Te₃.", "With spin–orbit coupling a gap in r²SCAN+rVV10 is usually too narrow, unless the bands are inverted, so it needn't be nearer the real one than the gap without."], "caution": "Some of these results are doubtful; see the notes after them.", "structure": {"cell": {"a": 8.628, "c": 31.106}, "sites": [["Bi", "6c", 0, 0, 0.3984], ["Sb", "18h", 0.1659, 0.8341, 0.9363], ["Te", "3a", 0, 0, 0], ["Te", "6c", 0, 0, 0.2162], ["Te", "9e", 0.5, 0, 0], ["Te", "18h", 0.1621, 0.8379, 0.1192]], "relaxed_in": "r²SCAN+rVV10", "starting_structure": "an ordered model of a disordered alloy, made by putting other elements into a structure from the Materials Project or the Crystallography Open Database and relaxing it with the learned potential PET-OMat"}, "values": {"host_band_gap_eV": 0.52, "stable_charges": [0], "transition_levels": []}, "ground_state": {"method": "r²SCAN+rVV10", "program": "our DFT code", "energy_above_hull_meV_per_atom": 0, "magnetic_order": "none"}, "notes_on_the_results": {"notes": ["Charges from +4 to −2 were calculated, in a supercell of 60 atoms whose images lie 11.5 Å apart. There, at one mean-value k-point, away from Γ, VASP relaxed 24 defect structures with PBEsol, and then, with r²SCAN+rVV10, the best at each charge that the defect held. A relaxation stops, often at its first step in the second functional, once it is predicted to gain under 4 meV more in the first or 8 meV in the second, and that gain is counted. One that runs out of steps may have up to 50 meV left. The size correction (after Kumagai and Oba) uses a static permittivity of 26 to 154 by axis, from our DFT code's perturbation theory with r²SCAN. That functional gives this crystal a direct gap of only 0.39 eV, so the permittivity is a rough one, from a coarse k-mesh that avoids the points of high symmetry.", "VASP then ran HSE06 on five of the defect's structures and on the perfect cell, with the atoms held. Those are the states that were stable in r²SCAN or might become so, and the hybrid hasn't tested any other charge. The valence-band top is the perfect cell's highest level, moved by r²SCAN's step from its k-point to the true top, and the gap of 0.5 eV is HSE06's by our DFT code. These values leave out spin–orbit coupling, which narrows the ground state's gap by 0.20 eV.", "The defect is neutral at every Fermi level, with no level found in the gap. No positive state was found to be stable in the gap (though the crossing (+1/0) lies only 0.05 eV inside the valence band). No negative state was found to be stable in the gap.", "Counting from the valence-band top, the study from r²SCAN+rVV10's energies, in the same gap, has no level in the gap.", "At a charge of 0, it has 3 Te at 2.74 to 3.31 Å, 1 Sb at 2.86 Å and 1 Bi at 3.14 Å, and one Te atom has moved 1.4 Å away from it."]}, "run_times": {"this_property": ["Our DFT code, r²SCAN single point (20 atoms, 16 k-points): 11 s on 4 vCPUs (AMD EPYC).", "Our DFT code, r²SCAN single point (20 atoms, 108 k-points): 8 s on 16 vCPUs (AMD EPYC).", "Our DFT code, r²SCAN single point with band energies, 3 runs (20 atoms, 49 k-points): from 10 s (bands at 14 k-points) to 16 s (bands at 39 k-points) on 16 vCPUs (AMD EPYC), summing to 37 s.", "Our DFT code, r²SCAN single point with band energies (20 atoms, 36 k-points, bands at 4 k-points): 14 s on 4 vCPUs (AMD EPYC).", "Our DFT code, HSE06 single point with band energies (20 atoms, 25 k-points, bands at 5 k-points): 3.6 min on 32 vCPUs (AMD EPYC).", "Our DFT code, r²SCAN DFPT permittivity and Born charges with their ground state (20 atoms, 16 k-points): 5.5 min on 16 vCPUs (AMD EPYC).", "Our DFT code, r²SCAN DFPT Γ-point phonons with their ground state (20 atoms, 16 k-points): 32 min on 16 vCPUs (AMD EPYC).", "pydefect, finite-size charge corrections, 28 runs: 2 to 4 s each on 4 vCPUs, summing to 64 s.", "Its runs, timed or not, include those on the perfect crystal, and the semilocal search for the defect's structures."]}}